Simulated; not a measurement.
{"formula": "AgAlS2", "space_group": "I-42d", "property": "relaxed structure and ground state", "method": {"name": "HSEsol", "program": "dft", "in_general": "The crystal is relaxed with density functional theory in a plane-wave PAW code, using HSEsol, a hybrid of PBEsol with a quarter of exact exchange at short range, with spin. DFT starts from a learned potential's guess (PET-MAD or PET-OMat) where that lies near the starting structure, and from the starting structure too where the guess goes far. A few collinear magnetic orders are tried wherever a moment survives, and the relaxation keeps the starting symmetry unless such an order lowers it. All this is at 0 K, for perfectly ordered crystals, without zero-point energy, spin–orbit coupling, a Hubbard U or long-range dispersion forces. Here r²SCAN relaxes each crystal first and searches its magnetic orders. HSEsol then relaxes it again on a coarser k-mesh, and its energy is corrected to the usual mesh by the change that r²SCAN shows between the two. In HSE06, where we tested it, that leaves an error of about 2 meV per atom in an insulator, and up to 20 in a metal. Where both functionals give a crystal no moments and a gap of over 0.15 eV, and r²SCAN shows that the coarser mesh displaces its structure, that is corrected in the same way.", "caveats": ["HSEsol keeps HSE06's screening length, which HSE06's authors chose partly by its agreement with 13 solids' measured band gaps, and this crystal may have been among them."]}, "structure": {"cell": {"a": 5.658, "c": 10.354}, "sites": [["Ag", "4a", 0, 0, 0], ["Al", "4b", 0, 0, 0.5], ["S", "8d", 0.2921, 0.25, 0.125]], "relaxed_in": "HSEsol", "starting_structure": "a measured one from the Crystallography Open Database", "before_relaxation": {"space_group": "I-42d", "cell": {"a": 5.695, "c": 10.26}, "sites": [["Ag", "4a", 0, 0, 0], ["Al", "4b", 0, 0, 0.5], ["S", "8d", 0.3, 0.25, 0.125]]}}, "values": {"volume_Å3_per_atom": 20.71, "density_g_per_cm3": 3.99, "formation_energy_eV_per_atom": -0.904, "band_gap_eV": 3.08, "least_direct_gap_eV": 3.08, "magnetic_order": "none"}, "measured": ["Measured at an unlisted temperature: a = 5.695 Å and c = 10.260 Å (Hahn et al., Zeitschrift für anorganische und allgemeine Chemie, 1953; COD 1509153). The relaxed volume is 0.4% smaller. In the measured cell, the relaxed fractional coordinates put every atom within 0.05 Å of its measured place."], "notes_on_the_results": {"notes": ["Relaxed AgAlS₂: space group I-42d, 8 atoms in the primitive cell, 20.71 Å³ per atom, 3.99 g/cm³", "Neighbours: Ag has 4 S at 2.53 Å [AgS₄ tetrahedron, angles 105 to 118°]. Al has 4 S at 2.25 Å [AlS₄ tetrahedron]. S has 2 Al at 2.25 Å (117° apart) and 2 Ag at 2.53 Å. The shortest Ag–Ag distance is 3.83 Å, Ag–Al 3.83 Å and Al–Al 3.83 Å.", "Formation energy: −0.904 eV per atom, from fcc Ag (space group Fm-3m), fcc Al (space group Fm-3m) and orthorhombic S₈ (space group Fddd).", "Magnetism: no moments.", "r²SCAN had relaxed the crystal to 21.24 Å³ per atom.", "Band gap (HSEsol): 3.08 eV, direct, at Γ. On this structure r²SCAN's gap is 2.57 eV, and direct."]}, "run_times": {"this_calculation": ["r²SCAN single point, 4 runs (8 atoms): from 5 s to 8 s (both of those: 245 k-points) on 4 vCPUs, summing to 24 s.", "r²SCAN relaxation (8 atoms, 75 k-points, 4 steps): 5 s on 4 vCPUs (AMD EPYC).", "HSEsol relaxation (8 atoms, 32 k-points, 5 steps): 61 s on 16 vCPUs (AMD EPYC).", "r²SCAN single point with band energies, 2 runs (8 atoms, 75 k-points): 8 s (bands at 10 k-points) and 9 s (bands at 50 k-points) on 4 vCPUs (Intel Xeon).", "HSEsol single point with band energies (8 atoms, 75 k-points, bands at 1 k-point): 19 s on 16 vCPUs (AMD EPYC).", "Together these used 24 vCPU-minutes."]}}